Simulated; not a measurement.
{"conductor": "NbP (TaAs type)", "space_group": "I4_1md (109)", "shape": "a free-standing (100) film", "atoms_in_the_bare_cut's_repeat": "Nb8P8", "cover_on_the_upper_face": "Cl", "nominal_thickness_nm_at_r²SCAN's_lattice": 0.67, "series": ["The (100) films of NbP (TaAs type), with Cl on the upper face", "Covers on the 0.67 nm (100) film of NbP (TaAs type)"], "about": "The ballistic conductance counts the channels that are open along the current, with the atoms at rest. It's the most that this perfect periodic structure could pass, with ideal contacts, and isn't a resistivity: a real line conducts far less once it's longer than a mean free path, and roughness can scatter its surface's states most.", "method": "Plane-wave PAW DFT in VASP, in r²SCAN, PBEsol, RPBE and PBEsol+SOC, at 450 eV, with the datasets P, Cl and Nb_pv, about 13 Å of vacuum and no dipole correction. The structure is r²SCAN's, and in PBEsol and RPBE it's scaled evenly to that method's own bulk volume, without being relaxed again. PBEsol+SOC adds spin–orbit coupling to PBEsol's converged potential, without further self-consistency. The self-consistent run, which gives the work function, has a Gaussian smearing of 0.06 eV, and k-points that span 60 Å or more. In its fixed potential we took the bands and their slopes at 90 k-points in r²SCAN. Our own script then continued each level linearly across its cell of that mesh, found the chemical potential at 300 K, and averaged the number of open channels over the electrons' energies. The bulk's values are calculated likewise, along the same direction, with our tests' finer mesh and shorter step, which may still leave them a few per cent too high. The nominal thickness is that of a layer that holds the conductor's atoms at the bulk's mean volume for an atom. The adsorption energy is over the bare film and half of a molecule of Cl2, at 0 K and with no zero-point energy, so a negative one binds. 1 fΩ m² is 10⁻¹⁵ Ω m², and one quantum is 77.5 µS.", "structure_found_by": "It's a flat cut through the crystal. It keeps r²SCAN's bulk lattice along its plane, in the shortest repeat. PBEsol relaxed all its atoms, both as cut and from a shaken start with no symmetry. The shaken one ended no lower, to within 6 meV, so r²SCAN then relaxed the other. Longer repeats and other packings weren't searched, so it needn't be the lowest form, and a real film might reconstruct or break up. One Cl atom in each repeat was then set on the upper face at 6 places in turn, and the whole film was shaken and relaxed in PBEsol. Those ended up to 2.29 eV apart, and r²SCAN relaxed the lowest, in any symmetry that it nearly had and that cost it no energy. Other coverages, other orders and starts beneath the face weren't tried. The cover has one atom in each repeat of the bare film, or 2.6 per nm². It's perfectly ordered, so it changes the bands but scatters nothing. Its atoms lie 3.4 Å apart, in rows that are 11.5 Å apart and run at 0° to [010] and 90° to [001]. r²SCAN's relaxation has 0.1 eV of smearing, and k-points that span 40 Å or more. With those it also tried a start with parallel moments and one with mixed signs. No moment of 0.1 μB stayed that lowers the cell by 3 meV, so the final runs start with no spin.", "tests": "Our sums gave free electrons' exact conductance within 1% in one, two and three dimensions, but they can miscount at a node or a small gap, usually upwards, unless the mesh there is very fine. Several metals' bulk conductances are within about 1% of those that a second code, our DFT code, gave by another method, and CoSi's and CuAl2's within 3%. A finer mesh moved most tested bulks' by at most about 1%. In seven films, of Cu, Ru, Mo, NiAl, MoP, CoSi and NbAs, a cutoff of 600 eV, 5 Å more vacuum, denser k-points or a finer mesh for the bands moved r²SCAN's conductance by at most 1.1%, its excess energy by 0.4% and its work function by 0.03 eV (0.7%). ", "lab_check": "The conductance hasn't been checked against measurements. The work functions missed our check, on 24 clean faces of ten elements, in films of 1.5 nm or more, against Derry, Kern and Worth's recommended values (as arXiv:1902.07811 quotes them). On average r²SCAN's were 0.28 eV (5.9%) off, PBEsol's 0.20 eV (4.2%) and RPBE's 0.41 eV (8.7%), mostly too low, where our mark was 5%. Their changes between faces were 38 to 43% off, against a mark of 35%, though about 89% had the right sign.", "results": {"r²SCAN": {"ballistic_conductance_along": {"[010]": {"in_quanta_of_2e2_over_h_per_nm_of_width": 2.97, "per_area_of_the_cross_section_per_fOhm_m2": 0.343, "the_bulk's_per_fOhm_m2": 0.0568, "over_the_bulk's": 6.04, "over_the_bare_film's": 0.725, "quanta_with_the_chemical_potential_shifted_by_eV": {"-0.2": 3.44, "-0.1": 3.28, "+0.1": 3.61, "+0.2": 3.25}}, "[001]": {"in_quanta_of_2e2_over_h_per_nm_of_width": 1.92, "per_area_of_the_cross_section_per_fOhm_m2": 0.222, "the_bulk's_per_fOhm_m2": 0.0256, "over_the_bulk's": 8.7, "over_the_bare_film's": 0.805, "quanta_with_the_chemical_potential_shifted_by_eV": {"-0.2": 1.21, "-0.1": 1.79, "+0.1": 1.78, "+0.2": 1.53}}}, "density_of_states_at_the_chemical_potential_per_eV_and_atom_of_the_conductor": 0.467, "the_bulk's_density_of_states": 0.0444, "mean_of_the_two_faces'_work_functions_eV": 4.65, "adsorption_energy_eV_per_atom": -3.9}, "PBEsol": {"lengths_scaled_by": 0.9912, "ballistic_conductance_along": {"[010]": {"in_quanta_of_2e2_over_h_per_nm_of_width": 3.5, "per_area_of_the_cross_section_per_fOhm_m2": 0.408, "the_bulk's_per_fOhm_m2": 0.0604, "over_the_bulk's": 6.76, "over_the_bare_film's": 0.84, "quanta_with_the_chemical_potential_shifted_by_eV": {"-0.2": 3.72, "-0.1": 3.4, "+0.1": 3.74, "+0.2": 2.76}}, "[001]": {"in_quanta_of_2e2_over_h_per_nm_of_width": 2.05, "per_area_of_the_cross_section_per_fOhm_m2": 0.239, "the_bulk's_per_fOhm_m2": 0.0272, "over_the_bulk's": 8.78, "over_the_bare_film's": 0.869, "quanta_with_the_chemical_potential_shifted_by_eV": {"-0.2": 1.01, "-0.1": 1.71, "+0.1": 1.94, "+0.2": 1.83}}}, "density_of_states_at_the_chemical_potential_per_eV_and_atom_of_the_conductor": 0.568, "the_bulk's_density_of_states": 0.0478, "mean_of_the_two_faces'_work_functions_eV": 4.61, "adsorption_energy_eV_per_atom": -3.77}, "RPBE": {"lengths_scaled_by": 1.0047, "ballistic_conductance_along": {"[010]": {"in_quanta_of_2e2_over_h_per_nm_of_width": 3.28, "per_area_of_the_cross_section_per_fOhm_m2": 0.378, "the_bulk's_per_fOhm_m2": 0.0584, "over_the_bulk's": 6.47, "over_the_bare_film's": 0.803, "quanta_with_the_chemical_potential_shifted_by_eV": {"-0.2": 3.46, "-0.1": 3.38, "+0.1": 3.61, "+0.2": 2.92}}, "[001]": {"in_quanta_of_2e2_over_h_per_nm_of_width": 1.97, "per_area_of_the_cross_section_per_fOhm_m2": 0.226, "the_bulk's_per_fOhm_m2": 0.0266, "over_the_bulk's": 8.5, "over_the_bare_film's": 0.826, "quanta_with_the_chemical_potential_shifted_by_eV": {"-0.2": 1.01, "-0.1": 1.71, "+0.1": 1.82, "+0.2": 1.52}}}, "density_of_states_at_the_chemical_potential_per_eV_and_atom_of_the_conductor": 0.551, "the_bulk's_density_of_states": 0.0503, "mean_of_the_two_faces'_work_functions_eV": 4.47, "adsorption_energy_eV_per_atom": -3.31}, "PBEsol+SOC": {"lengths_scaled_by": 0.9912, "ballistic_conductance_along": {"[010]": {"in_quanta_of_2e2_over_h_per_nm_of_width": 3.46, "per_area_of_the_cross_section_per_fOhm_m2": 0.404, "the_bulk's_per_fOhm_m2": 0.054, "over_the_bulk's": 7.48, "over_the_bare_film's": 0.852, "quanta_with_the_chemical_potential_shifted_by_eV": {"-0.2": 3.72, "-0.1": 3.4, "+0.1": 3.71, "+0.2": 2.75}}, "[001]": {"in_quanta_of_2e2_over_h_per_nm_of_width": 2.04, "per_area_of_the_cross_section_per_fOhm_m2": 0.238, "the_bulk's_per_fOhm_m2": 0.0248, "over_the_bulk's": 9.62, "over_the_bare_film's": 0.889, "quanta_with_the_chemical_potential_shifted_by_eV": {"-0.2": 1.0, "-0.1": 1.68, "+0.1": 1.93, "+0.2": 1.69}}}, "density_of_states_at_the_chemical_potential_per_eV_and_atom_of_the_conductor": 0.568, "the_bulk's_density_of_states": 0.0472}}, "agreement_on_the_conductance_per_area": {"[010]": {"range_across_methods_as_percent_of_their_mean": 17, "it_is": "above the bulk's in every method"}, "[001]": {"range_across_methods_as_percent_of_their_mean": 7, "it_is": "above the bulk's in every method"}}, "inside_the_film": {"about": "In r²SCAN. The shares of the conductance along [010] weigh each state by its projections on the atoms' spheres, which favour d orbitals.", "layers": 4, "spacings_of_the_top_layers_in_the_bulk_and_here_A": [[1.675, 1.551], [1.675, 1.742], [1.675, 1.554]], "the_cover": {"atoms_per_nm2": 2.6, "height_over_the_conductor's_highest_atom_A": 1.52, "bonds_within_1.25_times_its_shortest_A": {"Nb": [2.57, 2.57, 2.64]}, "percent_of_the_conductance": 0.8}, "percent_of_the_conductance_by_layer_from_the_top": [["Nb2P2", 25.5], ["Nb2P2", 17.8], ["Nb2P2", 21.5], ["Nb2P2", 34.5]]}, "structure_in_r²SCAN": {"repeat_A": [[3.3501, 0.0, 0.0], [0.0, 11.4742, 0.0]], "currents'_directions": {"[010]": [1.0, 0.0, 0.0], "[001]": [0.0, -1.0, 0.0]}, "atoms_A": [["P", -0.037, 1.711, 7.321], ["P", 1.638, 10.12, 7.402], ["Nb", -0.037, 8.305, 7.655], ["Nb", 1.638, 5.852, 7.633], ["P", 1.638, 7.541, 9.339], ["P", -0.037, 4.748, 9.09], ["Nb", 1.638, 2.755, 8.899], ["Nb", -0.037, -0.16, 8.898], ["P", -0.037, 1.816, 10.536], ["P", 1.638, 10.442, 10.721], ["Nb", -0.037, 8.478, 10.986], ["Nb", 1.638, 5.561, 10.949], ["P", 1.638, 7.427, 12.556], ["P", -0.037, 4.374, 12.397], ["Nb", 1.638, 2.558, 12.227], ["Nb", -0.037, 0.091, 12.22], ["Cl", 1.638, 12.147, 14.076]]}, "run_times": ["r²SCAN relaxation of a bulk crystal, in VASP, 2 runs (4 atoms): 45 to 303 s each on 16 vCPUs (AMD EPYC, Intel Xeon).", "r²SCAN bands of a bulk crystal, in VASP (4 atoms): 7,764 s on 32 vCPUs (AMD EPYC).", "PBEsol relaxation of a bulk crystal, in VASP, 2 runs (4 atoms): 20 to 93 s each on 16 vCPUs (AMD EPYC).", "PBEsol bands of a bulk crystal, in VASP (4 atoms): 2,304 s on 32 vCPUs (AMD EPYC).", "RPBE relaxation of a bulk crystal, in VASP, 2 runs (4 atoms): 23 to 115 s each on 16 vCPUs (AMD EPYC).", "RPBE bands of a bulk crystal, in VASP (4 atoms): 3,705 s on 32 vCPUs (AMD EPYC).", "PBEsol bands with spin–orbit coupling of a bulk crystal, in VASP (4 atoms): 16,345 s on 32 vCPUs (Intel Xeon).", "PBEsol relaxation of a film, in VASP, 9 runs (16 to 17 atoms): 118 to 1,130 s each on 32 vCPUs (AMD EPYC, Intel Xeon).", "r²SCAN relaxation of a film, in VASP, 2 runs (16 to 17 atoms): 811 to 816 s each on 32 vCPUs (AMD EPYC).", "r²SCAN single point of a film, in VASP, 5 runs (16 to 17 atoms): 225 to 832 s each on 32 vCPUs (AMD EPYC, Intel Xeon).", "r²SCAN bands of a film, in VASP, 2 runs (16 to 17 atoms): 1,561 to 1,806 s each on 32 vCPUs (AMD EPYC, Intel Xeon).", "r²SCAN single point of a bulk crystal, in VASP (4 atoms): 216 s on 16 vCPUs (Intel Xeon).", "PBEsol bands of a film, in VASP (16 atoms): 1,101 s on 16 vCPUs (AMD EPYC).", "PBEsol single point of a bulk crystal, in VASP (4 atoms): 53 s on 16 vCPUs (Intel Xeon).", "RPBE bands of a film, in VASP, 2 runs (16 to 17 atoms): 464 to 957 s each on 32 vCPUs (AMD EPYC).", "RPBE single point of a bulk crystal, in VASP (4 atoms): 102 s on 16 vCPUs (AMD EPYC).", "PBEsol bands with spin–orbit coupling of a film, in VASP (16 atoms): 4,881 s on 16 vCPUs (Intel Xeon).", "PBEsol relaxation of a film, in VASP, which ended unfinished, 3 runs (17 atoms): 2,054 to 2,631 s each on 32 vCPUs (AMD EPYC).", "r²SCAN relaxation of a molecule, in VASP, 2 runs (2 atoms): 20 to 36 s each on 16 vCPUs (Intel Xeon).", "r²SCAN single point of a molecule, in VASP (2 atoms): 18 s on 16 vCPUs (AMD EPYC).", "PBEsol bands of a film, in VASP (17 atoms): 1,375 s on 32 vCPUs (Intel Xeon).", "PBEsol single point of a film, in VASP (16 atoms): 518 s on 16 vCPUs (AMD EPYC).", "PBEsol relaxation of a molecule, in VASP, 2 runs (2 atoms): 10 to 11 s each on 16 vCPUs (Intel Xeon).", "PBEsol single point of a molecule, in VASP (2 atoms): 6 s on 16 vCPUs (Intel Xeon).", "RPBE single point of a film, in VASP (16 atoms): 167 s on 32 vCPUs (AMD EPYC).", "RPBE relaxation of a molecule, in VASP, 2 runs (2 atoms): 8 to 14 s each on 16 vCPUs (AMD EPYC).", "RPBE single point of a molecule, in VASP (2 atoms): 9 s on 16 vCPUs (AMD EPYC).", "PBEsol bands with spin–orbit coupling of a film, in VASP (17 atoms): 3,145 s on 32 vCPUs (AMD EPYC)."]}